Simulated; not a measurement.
{"formula": "Cu2FeSiSe4", "space_group": "I-42m", "property": "surface energy and band edges", "of": {"face": "(0 0 1)", "termination": "half a plane of Cu, with 2 Se at 1.37 Å beneath it as cut"}, "method": {"name": "r²SCAN on a slab, with HSE06 for the band edges that are marked so", "program": "dft", "known_error": "Magnets with a gap are untested, and on ten faces of other crystals ionisation energies were on average 0.8 eV too low in r²SCAN and 0.4 eV off in HSE06, and up to 1.7 and 1.1 too low."}, "notes": ["The slab was started in the crystal's magnetic order, and no other was tried at the face.", "The moments are sizes, for each element's outermost atoms, however deep those lie. Each is within a sphere whose radius is about 0.4 of its atom's shortest bond, so a change in that bond at the face changes the value by that alone.", "The cut leaves half of one plane on each side, and a face that ends in a whole plane can have very different values.", "The cut breaks 12.9 Cu–Se (2.40 Å) bonds per nm², for the two new faces together.", "The slab's atoms weren't shaken in DFT, so any distortion that orders the orbitals at the face may have been missed. In our tests with a U on six faces whose ions have a choice of orbitals, shaking lowered two surface energies, by 12 and 23%.", "The slab is bare and stoichiometric. A learned potential (PET-OMat) chose its cut and starting positions, from which r²SCAN relaxed it, with its middle held. A reconstruction may have been missed.", "The remaining notes are on the crystal's structure and ground state.", "r²SCAN can choose the wrong magnetic order, or give one to a crystal that really has none."], "caution": "Some of these results are doubtful; see the notes after them.", "structure": {"cell": {"a": 5.563, "c": 10.885}, "sites": [["Cu", "4d", 0, 0.5, 0.25], ["Fe", "2a", 0, 0, 0], ["Si", "2b", 0, 0, 0.5], ["Se", "8i", 0.2384, 0.2384, 0.3758]], "relaxed_in": "r²SCAN", "starting_structure": "a calculated one from the Materials Project", "slab": {"atoms": 48, "thickness_A": 16.3, "surface_cell": {"a": 5.56, "b": 11.13, "gamma": 90.0}}}, "values": {"surface_energy_J_per_m2": 0.37, "ionisation_energy_eV": 4.93, "electron_affinity_eV": 4.18, "ionisation_energy_hse06_eV": 5.39, "electron_affinity_hse06_eV": 3.32, "gap_at_face_eV": 0.76, "tensile_surface_stress_averaged_over_directions_N_per_m": 0.0, "outer_atoms_move_out_from_slab_middle_A": {"Cu": -1.26}, "moment_within_spheres_of_topmost_atoms_μB": {"Fe": 3.31}, "their_moment_within_spheres_in_the_crystal_μB": {"Fe": 3.28}}, "ground_state": {"method": "r²SCAN", "program": "dft", "energy_above_hull_meV_per_atom": 19, "magnetic_order": "antiferromagnetic"}, "notes_on_the_results": {"notes": ["Relaxing moves Cu atoms by up to 1.3 Å, so the values are of a face that has rearranged, and may no longer end as it was cut.", "The remaining notes are on the crystal's structure and ground state.", "Without a U, the gap in r²SCAN of a compound with moments on an open d shell can be several times too narrow."]}, "run_times": {"this_property": ["The learned potential PET-OMat, first guess at the structure, which DFT may not use (16 atoms): 11 s on 4 vCPUs (Intel Xeon).", "The learned potential PET-OMat, screening and relaxations of candidate slabs, 4 runs: from 42 s (at most 96 atoms, 1 face) to 7.2 min (at most 96 atoms, 12 faces) on 16 vCPUs, summing to 13 min.", "r²SCAN relaxation in a fixed cell, 6 runs (8 k-points, spin-polarised, cell with vacuum): from 44 s (32 atoms, 4 steps) to 6.5 min (64 atoms, 7 steps) on 16 vCPUs (AMD EPYC), summing to 21 min.", "r²SCAN single point, 15 runs (spin-polarised): from 22 s (32 atoms, 6 k-points, cell with vacuum) to 22 min (80 atoms, 15 k-points, cell with vacuum) on 16 vCPUs (AMD EPYC), summing to 66 min.", "r²SCAN single point, 2 runs (80 atoms, 45 k-points, spin-polarised, cell with vacuum): 7.5 to 42 min each on 32 vCPUs.", "r²SCAN single point with band energies, 4 runs (spin-polarised): from 18 s (16 atoms, 64 k-points, bands at 1 k-point) to 16 min (96 atoms, 18 k-points, bands at 18 k-points, cell with vacuum) on 16 vCPUs (AMD EPYC), summing to 35 min.", "r²SCAN single point with band energies (16 atoms, 24 k-points, bands at 1 k-point, spin-polarised): 35 s on 4 vCPUs (AMD EPYC).", "HSE06 single point with band energies (16 atoms, 24 k-points, bands at 4 k-points, spin-polarised): 2.0 min on 16 vCPUs (AMD EPYC).", "HSE06 single point, unfinished, 2 runs (6 k-points, spin-polarised, cell with vacuum): 5.0 h (64 atoms) and 5.0 h (48 atoms) on 32 vCPUs (AMD EPYC).", "HSE06 single point (32 atoms, 6 k-points, spin-polarised, cell with vacuum): 66 min on 16 vCPUs (AMD EPYC).", "Together these used 401 vCPU-hours.", "These runs were for 4 cuts of its faces together."]}}